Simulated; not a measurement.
{"formula": "NH4VO(PO4)·H2O", "space_group": "P2_1", "property": "magnetic ground state among collinear orders", "method": {"name": "r²SCAN+U+rVV10 (U = 1 eV on V)", "program": "dft", "known_error": "On oxides and halides with a U in our tests, it told rightly whether a magnet has a net moment or is an antiferromagnet in 158 of 184, missed measured ordered moments by 0.3 μB on average, and gave an order to 10 of 11 that really have none. Its competing phases and elements may have used one too. Put on one zero, their energies agreed within 0.13 meV per atom in nine of ten, but about one magnetic run in fifty ended in another state."}, "notes": ["The moments are spins alone, and a site's is that within a sphere whose radius is about 0.4 of its atom's shortest bond.", "A label such as O3 counts that element's sites, in the structure's order.", "A U can give moments to a compound with one d electron that really has none, as it does the metal SrVO₃, and VO₂, whose ions really pair."], "caution": "Some of these results are doubtful; see the notes after them.", "structure": {"cell": {"a": 7.666, "b": 4.715, "c": 8.42, "beta": 117.31}, "sites": [["N", "2a", 0.1391, 0, -0.1332], ["H", "2a", 0.0676, 0.0411, 0.419], ["H", "2a", 0.0128, 0.9752, 0.7514], ["H", "2a", 0.1316, 0.18, -0.0665], ["H", "2a", 0.1573, 0.8212, -0.0542], ["H", "2a", 0.243, 0.9339, 0.3807], ["H", "2a", 0.2566, 0.0206, 0.8392], ["V", "2a", 0.3534, 0.4099, 0.5885], ["P", "2a", 0.3867, 0.4648, 0.2198], ["O", "2a", 0.1915, 0.5098, 0.0603], ["O", "2a", 0.1812, 0.1007, 0.4019], ["O", "2a", 0.155, 0.5457, 0.5769], ["O", "2a", 0.3923, 0.5987, 0.396], ["O", "2a", 0.4371, 0.1483, 0.2463], ["O", "2a", 0.4418, 0.133, 0.7852]], "relaxed_in": "r²SCAN+U+rVV10 (U = 1 eV on V)", "starting_structure": "a measured one from the Crystallography Open Database"}, "values": {"magnetic_order": "ferromagnetic", "kind_of_order_is_decided_in_this_method": false, "net_moment_μB_per_formula_unit": 1.0, "magnetisation_T": 0.086, "site_moments_μB": {"V": 0.72, "O3": -0.11}, "list_of_orders": [{"order": "parallel spins", "energy_meV_per_magnetic_atom": 0}, {"order": "spins opposed in none of the V–V pairs at 3.99 Å, none at 5.45 Å and all at 6.66 Å", "energy_meV_per_magnetic_atom": 0.0}, {"order": "spins opposed in none of the V–V pairs at 3.99 Å, all at 5.45 Å and none at 6.66 Å", "energy_meV_per_magnetic_atom": 0.1}, {"order": "spins opposed in none of the V–V pairs at 3.99 Å, all at 5.45 Å and all at 6.66 Å", "energy_meV_per_magnetic_atom": 0.1}, {"order": "spins opposed in all of the V–V pairs at 3.99 Å, none at 5.45 Å and none at 6.66 Å", "energy_meV_per_magnetic_atom": 0.8}]}, "ground_state": {"method": "r²SCAN+U+rVV10", "program": "dft", "energy_above_hull_meV_per_atom": 19}, "notes_on_the_results": {"notes": ["By their coarse meshes of k-points, the list's energies can be several meV off.", "The lowest orders that were compared lie within 1 meV per magnetic atom of each other, so in this method the crystal would order only below about 10 K, if at all, unless other pairs of spins couple more strongly.", "The crystal's relaxation moved far from the starting structure.", "Its cell's a ends 13% longer than in the measured structure from which it began, which is beyond the usual error.", "The magnetic order is undecided, since the lowest states are too close to rank with confidence. One of them has opposed spins and no net moment, and the values are for another.", "This is the lowest state found from 15 collinear starts. The list's distances and energies, per V, are from rougher runs with fewer k-points, on the structure relaxed from parallel spins. With the full k-points, and relaxed only where that promised a gain, the best other state lies within 0.1 meV per V of it. In the rougher runs, an opposed order at +0.9 meV per V has a gap in r²SCAN+U+rVV10 that is 0.09 eV wider than parallel spins'. The list leaves out further states, from +0.8 up.", "The electrons with a U may settle in several states, and this is the lowest that a search found in this cell."]}}